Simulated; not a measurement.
{"film": "amorphous Sn–Zn oxide (Sn:Zn = 1:1)", "defect": "one added H", "series": "Added H atoms in amorphous Sn–Zn oxide (Sn:Zn = 1:1), from site to site", "method": "Plane-wave PAW DFT in our DFT code, at the one k-point (¼, ¼, ¼) and at the film's own fixed lattice. r²SCAN found the structures, with the middle of a smooth cutoff at 330 eV in the searches and then at 540 eV. HSE06, DD-PBE0 and HISS are single points at those structures, at 510 eV. DD-PBE0 has 1/ε∞ = 0.263 of exact exchange, by the film's calculated ε∞, and HISS is a double range-separated hybrid. An even number of electrons was relaxed without spin, and then tested for a lower magnetic state in r²SCAN, but in the hybrids only at saddles with a narrow gap. \"HSE06, relaxed\" is no single point, but has each structure converged again in HSE06. At each charge DFT relaxed starting structures about the site, and for a full shell that stayed there a learned potential proposed more. The lowest form at the site was taken, which needn't be the lowest in the cell. Where hops were searched, it then settled, step by step, into any lower minimum that it reaches with its electrons kept, either over less than 0.2 eV or, if that minimum is no hop away, by a way no higher than its lowest hop. Values are for the settled form unless they say otherwise. H was searched throughout one sphere, of radius 3.5 Å about an O, so its forms lie at different places. At +1 it's a hydroxyl. At −1 it was searched as H⁻ on metal, and separately as a hydroxyl beside two electrons that metals trap within 4.2 Å of the H, and a level takes the lower of those in each method unless it says otherwise. That second search mostly began by drawing two metals together as the O between them made way, or by making room for a lone pair on any Sn, Sb or Ge. It had no learned potential, hops or settling, so how fast its form arises is unknown, and charge 0 wasn't started from it. A hop moves an O or H by over 1.5 Å to another site, or changes what an H is bonded to. It keeps any trapped electrons at every minimum and saddle on its way, and in r²SCAN has a barrier back of at least 0.15 eV. Its barrier is r²SCAN's highest saddle over the start, with no zero-point energy or correction for images. Where it has several, those within 0.1 eV of that one were tested too, and some lower ones, as where its prefactor is large. Its rate adds the waiting time over any of them that lengthens the wait by a quarter or more in some method. An untested one may still be the slowest. A rate is along that one way, and counts no time in any minimum but the start. A hop's end may fall further. A single hop may be undone, so these aren't the activation energies of diffusion. Climbing-image nudged elastic bands (NEBs) ran towards the likeliest neighbouring minima. A saddle was sought at each hump, and any that converged was relaxed down both sides, until saddles, or NEBs with no hump, joined the two ends, or a few rounds had run. The lowest hops found are given, with each sort of end in turn. Rates are from harmonic transition-state theory with quantum modes and no thermal expansion, times Skodje and Truhlar's tunnelling factor for a parabolic barrier. A prefactor is one saddle's rate divided by exp(−barrier/kT), so it includes the zero-point energy, which the barrier leaves out. Every method's rate has r²SCAN's prefactor, in which any other mode within 15 cm⁻¹ of zero counts as 15. The modes are the whole cell's, at the lower cutoff. Structures and charges are r²SCAN's. A metal counts as bonded to O and to H within 2.6 and 2.35 Å for Sn and 2.5 and 2.25 Å for Zn. A bond to O is broken or made if it passes that by 0.15 Å on both sides. Coordinates are in Å from the O, the vacant site, the H or the middle of two H.", "film's_making": "The film is modelled by 6 cubic and periodic cells of 155 atoms, with no surface and no hydrogen of their own. They're fully oxidised (Sn at +4, Zn at +2), so no cation dopes them, and they have no carriers. A learned potential cooled each from a melt, at 30 K/ps from 1,900 to 700 K, at no pressure. Its cations began mixed at random, and cells so small can't show whether they would separate. r²SCAN relaxed the cells to zero pressure, though a cube keeps a shear stress, mostly of 1 to 2 GPa, and aged them: it put a vacancy (neutral, and +2) or a proton at each O, or a hydride beside each metal atom, relaxed, undid that and relaxed again, and kept forms that were over 0.04 eV lower with no O–O or metal–metal bond. A wider search can still find lower ones. A sputtered or ALD film isn't made so, and its structure may differ.", "known_errors": "A random sample of defects was repeated, across some tens of amorphous oxides of In or Sn with various other cations. At the same structures, 55 r²SCAN barriers differed in VASP by 0.04 eV (root mean square; 5% of their mean). Against the RPA at the same structures, 227 barriers differed by 14% of their mean in r²SCAN, 8% in HSE06, 7% in DD-PBE0 and 18% in HISS (root mean squares). On average r²SCAN's were 7% lower, and HISS's 7% higher. The following tests are of the same methods in amorphous In–Ga–Zn oxides, and not in this film. At 34 sites r²SCAN's search was repeated with twice the effort and another seed. Of their 50 lowest barriers, 37 stayed within 0.05 eV. The rest moved by a median of 24%, and three several-fold, mostly as the defect began in another form. At the full cutoff and with opposite finite differences, 12 hops' r²SCAN prefactors moved by 0.08 of a decade (root mean square; 20%), but the harmonic approximation itself wasn't tested. Converged again in cells eight times as large, in r²SCAN at the lower cutoff, 61 barriers moved by 0.10 eV (root mean square; 12% of their mean), and most where the defect rearranges the film widely. Nine more had saddles whose filled level lay over r²SCAN's conduction edge or within 0.3 eV of it, and at least four of those ionised. Even with their electrons kept at the defect, the nine fell by 25% on average (17% in HSE06 at those structures), and two by over 75%. ", "lab_check": "Nothing that this method gives for defects in this film has been checked against measurements. Against six measured amorphous oxides with Sn or Mg, HSE06's gaps were on average 31% too narrow, and HISS's and DD-PBE0's 12 and 15% off (root mean squares). What follows is of the same method in oxides of In, Ga and Zn alone. We found no measurement of single hops in a film, or of H⁻'s, so only H⁺'s long-range diffusion was tested. For H⁺ in crystalline In₂O₃, HSE06's diffusivity at 450 °C was 6 times the measured one, within our bar of 30 times, but its activation energy was 44% (0.21 eV) too high, which misses our bar of 25%. In amorphous InGaZnO₄, HSE06's diffusivity (a geometric mean of eight cells) was off from four measured ones by a factor of 12 (from the logarithms' root mean square), within the bar of 30, being about 12 times too low at 100 °C and 19 times too high at 400. Its activation energy was 54% (0.44 eV) over the slope through those four, which misses the bar of 25%, and the other methods' were 46 to 68% over. The search was widened after the first comparison, in which HSE06 had a factor of 14 and 61%. The four are from one study, by way of a later paper's figure, of films rich in H whose ratio we took to be 1:1:1, and don't lie on one line: deuterium's slope up to 200 °C is 0.89 eV, and H's from 300 °C is 1.29. In crystalline ZnO, where we set no bar as measured slopes disagree, HSE06's diffusivity at 300 °C was about 85 times two measured ones, which traps may lower. Models of films' anneals and transistors' drift that were built on like calculations have missed their tests against measurements.", "cell": {"atoms": "Sn31 Zn31 O93", "side_Å": 12.45, "film's_density_g/cm³": 6.2}, "site": "cell 3, site 87, an O that was chosen at random, apart from its cell's others", "charges": [{"charge": "+1", "start": {"hydrogen_is": "a hydroxyl", "hydrogen": [{"nearest_O_Å": 1.038, "next_O_Å": 1.45, "between_those_O_Å": 2.48, "nearest_O's_metals": "Sn at 2.08 Å (6 O), Sn at 2.09 Å (6 O)", "Bader_charge_e": 0.63}]}, "search": "14 relaxations at neighbouring places, 26 NEBs and 38 saddles", "hops": [{"hop": "the proton moves to another O", "saddles_on_the_way": 1, "H_moves_Å": [2.45], "film's_change": {"furthest_move": "Zn by 0.79 Å", "move_over_0.5_Å": "1 Zn and 1 O", "bonds_broken": "1 Zn–O", "bonds_made": "1 Sn–O and 2 Zn–O"}, "saddle": {"its_unstable_mode_moves_most": "H", "hydrogen": [{"nearest_O_Å": 1.209, "next_O_Å": 1.26, "between_those_O_Å": 2.47, "nearest_O's_metals": "Zn at 1.92 Å (4 O), Sn at 2.14 Å (6 O), Sn at 2.27 Å (5 O)", "Bader_charge_e": 0.62}], "atoms_within_3.5_Å_of_the_moving_H_xyz": "H 0.00 0.00 0.00; O -0.72 0.92 -0.32; O 0.78 -0.98 0.16; Zn -0.79 0.59 -2.22; Sn 0.91 2.25 0.52; Sn -0.40 -2.31 -0.90; O 1.79 1.42 -1.05; O -0.40 1.82 1.97; O -2.10 -1.83 0.21; O -0.14 -1.22 -2.57; Sn -2.27 1.74 0.90; Zn 3.21 0.20 -0.83; Zn -2.46 -1.19 2.00; Sn 2.19 -2.55 0.38; O -0.86 -1.07 3.21", "imaginary_wavenumber_cm⁻¹": 1034}, "end": {"hydrogen_is": "a hydroxyl", "hydrogen": [{"nearest_O_Å": 1.001, "next_O_Å": 1.78, "between_those_O_Å": 2.77, "nearest_O's_metals": "Zn at 1.94 Å (4 O), Sn at 2.18 Å (6 O), Sn at 2.40 Å (5 O)", "Bader_charge_e": 0.61}]}, "end_over_the_start_eV": {"r²SCAN": 0.59, "HSE06": 0.67, "DD-PBE0": 0.68, "HISS": 0.8, "HSE06, relaxed": 0.66}, "barrier_eV": {"r²SCAN": 0.86, "HSE06": 0.98, "DD-PBE0": 0.99, "HISS": 1.13, "HSE06, relaxed": 0.98}, "barrier's_range_across_methods": {"eV": 0.27, "percent_of_their_mean": 28}, "zero-point_change_eV": -0.14, "rates": {"100 °C": {"prefactor_THz": 2100.0, "log10_of_the_rate_per_second": {"r²SCAN": 3.7, "HSE06": 2.1, "DD-PBE0": 1.9, "HISS": 0.0, "HSE06, relaxed": 2.1}, "range_in_decades": 3.7, "H's_rate_over_D's": 3.7}, "250 °C": {"prefactor_THz": 600.0, "log10_of_the_rate_per_second": {"r²SCAN": 6.5, "HSE06": 5.4, "DD-PBE0": 5.2, "HISS": 3.9, "HSE06, relaxed": 5.4}, "range_in_decades": 2.6, "H's_rate_over_D's": 2.5}, "400 °C": {"prefactor_THz": 340.0, "log10_of_the_rate_per_second": {"r²SCAN": 8.1, "HSE06": 7.2, "DD-PBE0": 7.1, "HISS": 6.1, "HSE06, relaxed": 7.2}, "range_in_decades": 2.0, "H's_rate_over_D's": 2.0}}}, {"hop": "the proton moves to another O", "saddles_on_the_way": 2, "H_moves_Å": [2.26], "film's_change": {"furthest_move": "Zn by 1.07 Å", "move_over_0.5_Å": "1 Zn and 1 O", "bonds_broken": "1 Zn–O", "bonds_made": "1 Sn–O and 2 Zn–O"}, "saddle": {"its_unstable_mode_moves_most": "H", "hydrogen": [{"nearest_O_Å": 1.135, "next_O_Å": 1.31, "between_those_O_Å": 2.43, "nearest_O's_metals": "Zn at 1.98 Å (4 O), Sn at 2.04 Å (6 O), Zn at 2.09 Å (4 O)", "Bader_charge_e": 0.61}], "atoms_within_3.5_Å_of_the_moving_H_xyz": "H 0.00 0.00 0.00; O 0.82 0.19 0.76; O -0.86 -0.47 -0.88; Zn -0.48 -0.73 2.10; Zn 0.37 0.27 -2.26; Zn 2.40 -0.71 -0.04; Sn -0.32 -2.44 -0.80; O 1.48 -1.75 -1.42; Sn 0.78 1.95 1.79; O -0.16 2.82 0.20; O -0.69 -2.44 1.30; O -1.04 1.00 2.67; Sn -1.90 2.27 -0.81; O -1.08 1.62 -2.52; O 2.31 0.68 -2.46", "imaginary_wavenumber_cm⁻¹": 400}, "end": {"hydrogen_is": "a hydroxyl", "hydrogen": [{"nearest_O_Å": 0.972, "next_O_Å": 2.2, "between_those_O_Å": 3.01, "nearest_O's_metals": "Zn at 2.04 Å (4 O), Sn at 2.10 Å (6 O), Zn at 2.16 Å (4 O)", "Bader_charge_e": 0.57}]}, "end_over_the_start_eV": {"r²SCAN": 0.72, "HSE06": 0.84, "DD-PBE0": 0.84, "HISS": 0.99, "HSE06, relaxed": 0.84}, "barrier_eV": {"r²SCAN": 0.96, "HSE06": 1.06, "DD-PBE0": 1.07, "HISS": 1.18, "HSE06, relaxed": 1.06}, "barrier's_range_across_methods": {"eV": 0.22, "percent_of_their_mean": 21}, "zero-point_change_eV": -0.1, "rates": {"100 °C": {"prefactor_THz": 250.0, "log10_of_the_rate_per_second": {"r²SCAN": 1.4, "HSE06": 0.1, "DD-PBE0": -0.1, "HISS": -1.6, "HSE06, relaxed": 0.1}, "range_in_decades": 3.0, "H's_rate_over_D's": 2.1}, "250 °C": {"prefactor_THz": 130.0, "log10_of_the_rate_per_second": {"r²SCAN": 4.9, "HSE06": 3.9, "DD-PBE0": 3.8, "HISS": 2.7, "HSE06, relaxed": 3.9}, "range_in_decades": 2.2, "H's_rate_over_D's": 1.7}, "400 °C": {"prefactor_THz": 91.0, "log10_of_the_rate_per_second": {"r²SCAN": 6.8, "HSE06": 6.0, "DD-PBE0": 5.9, "HISS": 5.1, "HSE06, relaxed": 6.0}, "range_in_decades": 1.7, "H's_rate_over_D's": 1.5}}}, {"hop": "the proton moves to another O", "saddles_on_the_way": 2, "H_moves_Å": [3.52], "film's_change": {"furthest_move": "Zn by 0.72 Å", "move_over_0.5_Å": "1 Zn and 2 O", "bonds_broken": "1 Sn–O and 1 Zn–O", "bonds_made": "1 Sn–O and 2 Zn–O"}, "saddle": {"its_unstable_mode_moves_most": "H", "hydrogen": [{"nearest_O_Å": 1.194, "next_O_Å": 1.29, "between_those_O_Å": 2.38, "nearest_O's_metals": "Sn at 2.05 Å (6 O), Sn at 2.25 Å (6 O), Zn at 2.41 Å (5 O)", "Bader_charge_e": 0.6}], "atoms_within_3.5_Å_of_the_moving_H_xyz": "H 0.00 0.00 0.00; O 1.09 -0.06 -0.48; O -1.22 -0.43 -0.04; Sn -0.30 -1.45 -1.58; Zn -0.21 -1.75 1.78; O 0.31 -2.72 -0.04; O -0.86 -0.15 2.70; Sn 2.25 -1.73 -0.21; Zn -2.45 -0.16 1.44; O -0.53 2.58 1.27; O -1.03 2.50 -1.22; O 1.77 -1.61 1.80; O -0.18 -0.28 -3.17; Sn 0.69 3.13 -0.22; Zn 2.15 0.14 2.44; Zn -0.78 1.52 -2.79; O 1.67 2.31 -1.75; Zn 3.07 1.14 -1.15; O 1.60 -2.15 -2.23", "imaginary_wavenumber_cm⁻¹": 1167}, "end": {"hydrogen_is": "a hydroxyl", "hydrogen": [{"nearest_O_Å": 0.978, "next_O_Å": 1.98, "between_those_O_Å": 2.65, "nearest_O's_metals": "Zn at 2.01 Å (4 O), Sn at 2.15 Å (6 O)", "Bader_charge_e": 0.61}]}, "end_over_the_start_eV": {"r²SCAN": 0.1, "HSE06": 0.16, "DD-PBE0": 0.16, "HISS": 0.24, "HSE06, relaxed": 0.15}, "barrier_eV": {"r²SCAN": 1.08, "HSE06": 1.16, "DD-PBE0": 1.18, "HISS": 1.34, "HSE06, relaxed": 1.15}, "barrier's_range_across_methods": {"eV": 0.25, "percent_of_their_mean": 22}, "zero-point_change_eV": -0.14, "rates": {"100 °C": {"prefactor_THz": 1700.0, "log10_of_the_rate_per_second": {"r²SCAN": 0.6, "HSE06": -0.4, "DD-PBE0": -0.6, "HISS": -2.8, "HSE06, relaxed": -0.4}, "range_in_decades": 3.4, "H's_rate_over_D's": 4.4}, "250 °C": {"prefactor_THz": 430.0, "log10_of_the_rate_per_second": {"r²SCAN": 4.2, "HSE06": 3.5, "DD-PBE0": 3.3, "HISS": 1.7, "HSE06, relaxed": 3.5}, "range_in_decades": 2.5, "H's_rate_over_D's": 2.5}, "400 °C": {"prefactor_THz": 240.0, "log10_of_the_rate_per_second": {"r²SCAN": 6.3, "HSE06": 5.7, "DD-PBE0": 5.6, "HISS": 4.4, "HSE06, relaxed": 5.7}, "range_in_decades": 1.9, "H's_rate_over_D's": 2.0}}}]}, {"charge": "−1", "start": {"hydrogen_is": "H on metal", "hydrogen": [{"nearest_O_Å": 2.443, "its_metals": "Sn at 1.79 Å (5 O), Zn at 1.91 Å (4 O)", "Bader_charge_e": -0.44}]}, "search": "22 relaxations at neighbouring places, 12 NEBs and 21 saddles", "ionising": "It can give electrons to the conduction band, as it becomes a hydroxyl. In r²SCAN the lowest such way found has its top 1.01 eV over the start. That is only an upper bound, and has no rate, since the band lies well over its true edge at this k-point. That way is lower than any hop that was found at this charge, so in r²SCAN it would probably ionise first.", "hops": [{"hop": "H moves among the metals", "saddles_on_the_way": 2, "H_moves_Å": [3.91], "film's_change": {"furthest_move": "O by 1.07 Å", "move_over_0.5_Å": "4 O and 2 Zn", "bonds_broken": "5 Zn–O", "bonds_made": "1 Sn–O and 5 Zn–O"}, "saddle": {"its_unstable_mode_moves_most": "H", "hydrogen": [{"nearest_O_Å": 2.23, "its_metals": "Zn at 1.68 Å (4 O), Zn at 2.13 Å (4 O)", "Bader_charge_e": -0.42}], "atoms_within_3.5_Å_of_the_moving_H_xyz": "H 0.00 0.00 0.00; Zn -1.38 0.82 0.50; Zn 0.20 -1.19 -1.75; O 0.48 -2.18 0.07; O 2.16 0.74 0.10; O -2.18 -0.92 -0.10; Sn 1.86 -1.05 1.08; O -0.25 1.91 1.82; O -1.37 2.20 -0.88; O 0.28 0.68 -2.71; Zn 1.31 2.42 0.58; Zn -1.46 -2.06 1.46; Sn 2.24 0.96 -1.92; O 1.40 -0.10 2.79; O 2.05 -1.04 -2.52", "imaginary_wavenumber_cm⁻¹": 326}, "end": {"hydrogen_is": "H on metal", "hydrogen": [{"nearest_O_Å": 2.51, "its_metals": "Zn at 1.66 Å (3 O), Sn at 1.87 Å (5 O)", "Bader_charge_e": -0.43}]}, "end_over_the_start_eV": {"r²SCAN": 0.03, "HSE06": 0.12, "DD-PBE0": 0.12, "HISS": 0.16, "HSE06, relaxed": 0.12}, "barrier_eV": {"r²SCAN": 1.04, "HSE06": 1.15, "DD-PBE0": 1.16, "HISS": 1.31, "HSE06, relaxed": 1.14}, "barrier's_range_across_methods": {"eV": 0.27, "percent_of_their_mean": 23}, "zero-point_change_eV": -0.08, "rates": {"100 °C": {"prefactor_THz": 66.0, "log10_of_the_rate_per_second": {"HSE06": -1.7, "DD-PBE0": -1.9, "HISS": -3.9, "HSE06, relaxed": -1.6}, "range_in_decades": 2.4, "H's_rate_over_D's": 1.6}, "250 °C": {"prefactor_THz": 44.0, "log10_of_the_rate_per_second": {"HSE06": 2.6, "DD-PBE0": 2.5, "HISS": 1.0, "HSE06, relaxed": 2.7}, "range_in_decades": 1.7, "H's_rate_over_D's": 1.4}, "400 °C": {"prefactor_THz": 37.0, "log10_of_the_rate_per_second": {"HSE06": 5.0, "DD-PBE0": 4.9, "HISS": 3.7, "HSE06, relaxed": 5.0}, "range_in_decades": 1.3, "H's_rate_over_D's": 1.3}}, "notes": ["At the saddle, in r²SCAN, the highest filled level lies over the conduction edge or within 0.3 eV of it, so in a larger cell the band may take its electrons."]}, {"hop": "H moves among the metals", "saddles_on_the_way": 2, "H_moves_Å": [3.11], "film's_change": {"furthest_move": "O by 1.02 Å", "move_over_0.5_Å": "4 O and 2 Zn", "bonds_broken": "4 Zn–O", "bonds_made": "1 Sn–O and 3 Zn–O"}, "saddle": {"its_unstable_mode_moves_most": "H", "hydrogen": [{"nearest_O_Å": 2.184, "its_metals": "Zn at 1.56 Å (3 O), Zn at 1.75 Å (3 O)", "Bader_charge_e": -0.41}], "atoms_within_3.5_Å_of_the_moving_H_xyz": "H 0.00 0.00 0.00; Zn -1.42 0.52 0.39; Zn 0.45 -1.29 -1.10; O 1.39 0.30 -1.65; O 0.21 -0.67 2.07; Sn 2.16 1.35 -0.10; O -1.87 1.77 -1.21; O -1.12 -1.67 -2.16; O 1.27 -2.71 -0.06; O -1.52 1.72 1.93; O -2.98 -0.54 -0.27; Sn 1.84 -1.86 1.69; O 2.87 -0.16 1.20; O 1.67 2.36 1.58; O -1.60 -2.89 0.89; Zn -2.05 0.02 -2.77", "imaginary_wavenumber_cm⁻¹": 128}, "end": {"hydrogen_is": "H on metal", "hydrogen": [{"nearest_O_Å": 2.341, "its_metals": "Zn at 1.61 Å (4 O), Zn at 1.76 Å (3 O), Sn at 2.22 Å (6 O)", "Bader_charge_e": -0.45}]}, "end_over_the_start_eV": {"r²SCAN": 0.65, "HSE06": 0.73, "DD-PBE0": 0.74, "HISS": 0.84, "HSE06, relaxed": 0.73}, "barrier_eV": {"r²SCAN": 1.16, "HSE06": 1.19, "DD-PBE0": 1.19, "HISS": 1.24, "HSE06, relaxed": 1.18}, "barrier's_range_across_methods": {"eV": 0.08, "percent_of_their_mean": 7}, "zero-point_change_eV": -0.02, "rates": {"100 °C": {"prefactor_THz": 16.0, "log10_of_the_rate_per_second": {"r²SCAN": -2.5, "HSE06": -2.8, "DD-PBE0": -2.9, "HISS": -3.5, "HSE06, relaxed": -2.8}, "range_in_decades": 1.1, "H's_rate_over_D's": 1.1}, "250 °C": {"prefactor_THz": 16.0, "log10_of_the_rate_per_second": {"r²SCAN": 2.0, "HSE06": 1.8, "DD-PBE0": 1.7, "HISS": 1.3, "HSE06, relaxed": 1.8}, "range_in_decades": 0.8, "H's_rate_over_D's": 1.1}, "400 °C": {"prefactor_THz": 16.0, "log10_of_the_rate_per_second": {"r²SCAN": 4.5, "HSE06": 4.3, "DD-PBE0": 4.3, "HISS": 3.9, "HSE06, relaxed": 4.3}, "range_in_decades": 0.6, "H's_rate_over_D's": 1.1}}}]}], "note_on_the_runs": "A run of rough relaxations has up to four, with the time of all and the steps of the longest.", "run_times": ["rough r²SCAN relaxations of a search, in our DFT code, 10 runs (156 atoms): 253 to 1,304 s each on 4 vCPUs (AMD EPYC, Intel Xeon).", "rough r²SCAN bands, with their saddles and descents, in our DFT code, 38 runs (156 atoms): 588 to 5,990 s each on 4 vCPUs (AMD EPYC, Intel Xeon).", "r²SCAN saddle search and single point, in our DFT code, 6 runs (156 atoms): 197 to 744 s each on 8 vCPUs (AMD EPYC, Intel Xeon).", "single points in HSE06, DD-PBE0, HISS, with the search for lower states, in our DFT code, 8 runs (156 atoms): 685 to 1,870 s each on 16 vCPUs (AMD EPYC, Intel Xeon).", "HSE06 saddle search and single point, in our DFT code, 5 runs (156 atoms): 450 to 1,212 s each on 16 vCPUs (AMD EPYC, Intel Xeon).", "r²SCAN relaxation and single point, in our DFT code, 5 runs (156 atoms): 156 to 604 s each on 8 vCPUs (AMD EPYC, Intel Xeon).", "single points in HSE06, DD-PBE0, HISS, with the search for lower states, in our DFT code (156 atoms): 40 s on one H100.", "HSE06 relaxation and single point, in our DFT code (156 atoms): 22 s on one H100.", "the whole cell's rough r²SCAN force constants, by finite differences, in our DFT code, 7 runs (156 atoms): 151 to 180 s each on one H100.", "HSE06 relaxation and single point, in our DFT code, 4 runs (156 atoms): 417 to 1,013 s each on 16 vCPUs (AMD EPYC, Intel Xeon).", "single points in HSE06, DD-PBE0, HISS, with the search for lower states, in our DFT code (156 atoms): 1,653 s on 32 vCPUs (AMD EPYC)."]}